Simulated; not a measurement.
{"formula": "BiOCl", "space_group": "P4/nmm", "property": "an insulator's quasiparticle gap, as photoemission measures it", "method": {"name": "a repeat of G₀W₀, starting from the crystal as relaxed in r²SCAN+rVV10", "program": "VASP 6.6.1", "settings": {"start": "r²SCAN"}, "as_run": ["G₀W₀ was repeated only on a coarser k-mesh and with the smaller bases, with no estimate of the repeat's own error. The corrections for finer meshes and for the largest basis are our DFT code's in both results, and are unchecked."], "by_quantity": ["band gap, least direct gap: G₀W₀ from r²SCAN"], "the_first_calculation_in_general": "One step of many-body perturbation theory corrects a starting functional's band edges for screened exchange and correlation. Excitons, phonons and spin–orbit coupling, which usually lower absorption edges, are left out. Started from r²SCAN it averaged 0.1 eV above 24 simple solids' measured gaps, and started from HSE06 0.3, scattering by 0.2. From r²SCAN, shallow filled d levels left gaps too narrow, by 1.4 eV in CuCl and 0.5 in ZnO, probably partly because our basis is incomplete. Our DFT code calculates the quasiparticle levels. Our own scripts extrapolate them in plane waves and k-points, interpolate the corrections onto the crystal's denser bands, and for heavy atoms may estimate spin–orbit coupling from its effect in r²SCAN."}, "caution": "Some of these results are doubtful; see the notes after them.", "values": {"band_gap_by_G₀W₀_from_r²SCAN_in_eV": 4.05, "least_direct_gap_by_G₀W₀_from_r²SCAN_in_eV": 4.38, "excess_of_the_least_direct_gap_over_the_band_gap_by_G₀W₀_from_r²SCAN_in_eV": 0.33}, "structure": {"origin_choice": 2, "cell": {"a": 3.887, "c": 7.377}, "sites": [["Bi", "2c", 0.25, 0.25, 0.17], ["O", "2a", 0.75, 0.25, 0], ["Cl", "2c", 0.25, 0.25, 0.6492]], "relaxed_in": "r²SCAN+rVV10", "starting_structure": "a measured one from the Crystallography Open Database"}, "notes_on_the_results": {"notes": ["VASP repeated G₀W₀ from r²SCAN on the ground state's structure, with its own PAW files, on 32 k-points. A band edge lies off that mesh, so the two codes are taken to differ there as they do on it. VASP also repeated the runs that extrapolate the basis, up to a cutoff of 260 eV in the screening, on a coarse mesh. The corrections for finer meshes and higher cutoffs are our DFT code's.", "Band gap by G₀W₀: 4.05 eV with VASP's runs in place of those of our DFT code, against 4.03 from our DFT code alone. The least direct gap is 4.38 eV, against 4.36.", "G₀W₀ was repeated only on a coarser k-mesh and with the smaller bases, with no estimate of the repeat's own error. The corrections for finer meshes and for the largest basis are our DFT code's in both results, and are unchecked."]}, "run_times": {"this_calculation": ["VASP, G₀W₀@r²SCAN quasiparticle energies with their ground state, 4 runs (6 atoms): from 59 s (4 k-points, 288 bands, 100 eV screening cutoff) to 6.3 min (32 k-points, 288 bands, 100 eV screening cutoff) on 16 vCPUs, summing to 14 min."]}}